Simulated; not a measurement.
{"formula": "LaFePoO6", "space_group": "P-31c", "property": "magnetic ground state among collinear orders", "method": {"name": "r²SCAN+U (U = 2.5 eV on Fe)", "program": "dft", "known_error": "On oxides and halides with a U in our tests, it told rightly whether a magnet has a net moment or is an antiferromagnet in 158 of 184, missed measured ordered moments by 0.3 μB on average, and gave an order to 10 of 11 that really have none."}, "notes": ["The moments are spins alone, and a site's is that within a sphere whose radius is about 0.4 of its atom's shortest bond.", "The values with spin–orbit coupling rest on a further run, with no atom moved and the spins started along c. All the others leave it out.", "Nearly all the compounds of Po from which the hull is built are copies of like elements' compounds, so a missing competing phase is likelier than usual.", "In our tests on oxides, the gap in r²SCAN with a U missed measured ones by 0.5 eV on average, and was about as often too wide as too narrow.", "The nearest spins form triangles, whose three spins can't all be opposed. So a non-collinear order, which this search leaves out, may be lower."], "caution": "Some of these results are doubtful; see the notes after them.", "values": {"magnetic_order": "antiferromagnetic", "kind_of_order_is_decided_in_this_method": true, "net_moment_μB_per_formula_unit": 0.0, "site_moments_μB": {"Fe": [4.02, -4.02], "O": [0.09, -0.09]}, "with_spin_orbit": {"sizes_of_spin_moments_μB": {"Fe": 4.02}}, "without_it_on_the_same_k_points": {"sizes_of_spin_moments_μB": {"Fe": 4.02}}, "list_of_orders": [{"order": "the ground state's order (spins opposed in 2/3 of the Fe–Fe pairs at 5.34 Å and 1/3 at 6.07 Å)", "energy_meV_per_magnetic_atom": -2.0}, {"order": "spins opposed in 2/3 of the Fe–Fe pairs at 5.34 Å and half at 6.07 Å", "energy_meV_per_magnetic_atom": -1.6}, {"order": "spins opposed in 2/3 of the Fe–Fe pairs at 5.34 Å and 2/3 at 6.07 Å", "energy_meV_per_magnetic_atom": -1.2}, {"order": "spins opposed in none of the Fe–Fe pairs at 5.34 Å and all at 6.07 Å", "energy_meV_per_magnetic_atom": -1.1}, {"order": "parallel spins", "energy_meV_per_magnetic_atom": 0}]}, "structure": {"cell": {"a": 5.338, "c": 10.458}, "sites": [["La", "2b", 0, 0, 0], ["Fe", "2c", "1/3", "2/3", 0.25], ["Po", "2d", "2/3", "1/3", 0.25], ["O", "12i", -0.0015, 0.3673, 0.6418]], "relaxed_in": "r²SCAN+U (U = 2.5 eV on Fe)", "starting_structure": "a guess, made by putting other elements into another crystal's structure, with its cell estimated from like compounds, by learned potentials and a fit to DFT's volumes"}, "ground_state": {"method": "r²SCAN+U", "program": "dft", "energy_above_hull_meV_per_atom": 38}, "notes_on_the_results": {"notes": ["By their coarse meshes of k-points, the list's energies can be several meV off.", "Spins are opposed in 2/3 of the Fe–Fe pairs at 5.34 Å and in 1/3 at 6.07 Å. The spins form (100) layers 1.5 to 3.1 Å apart, two up and two down.", "This is the lowest state found from seven collinear starts. The list's distances and energies, per Fe, are from rougher runs with fewer k-points, on the structure relaxed from parallel spins. With the full k-points, and relaxed only where that promised a gain, this state lies 2.0 meV per Fe below parallel spins. Relaxing this order promised next to no gain, so its structure is the one to which the parallel start relaxed. The list leaves out further states, from −0.5 up."]}}